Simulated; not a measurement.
{"formula": "Sr2Ag3In6", "space_group": "P-62m", "property": "plasma frequency and Fermi velocity", "method": {"name": "r²SCAN", "program": "The DFT code and BoltzTraP2 26.3.1", "known_error": "In our tests on 28 metals, its plasma frequencies missed the measured ones by 13% in the median and were mostly too high, most of all in the magnets Fe and FeSn, at 1.7 and 2.6 times the measured."}, "notes": ["BoltzTraP2 interpolated the bands from 176 irreducible k-points. The sums over the Fermi surface are at 300 K, without spin–orbit coupling. The plasma frequency is Drude's, unscreened. All electrons are taken to have one mean free path λ, which isn't calculated. Correlations that make electrons heavier are left out."], "values": {"plasma_frequency_eV": 3.48, "rms_fermi_velocity_1e5_m_per_s": 5.93, "resistivity_times_mean_free_path_1e-16_ohm_m2": 26.3, "lowest_plasma_frequency_eV": 2.77, "highest_plasma_frequency_eV": 4.59, "resistivity_times_mean_free_path_along_best_axis_1e-16_ohm_m2": 14.7, "resistivity_times_mean_free_path_along_worst_axis_1e-16_ohm_m2": 43.4}, "structure": {"cell": {"a": 8.548, "c": 4.584}, "sites": [["Sr", "2c", "1/3", "2/3", 0], ["Ag", "3g", 0.3751, 0, 0.5], ["In", "3f", 0.1996, 0, 0], ["In", "3g", 0.6966, 0, 0.5]], "relaxed_in": "r²SCAN", "starting_structure": "a calculated one from the Alexandria database"}, "ground_state": {"method": "r²SCAN", "program": "dft", "energy_above_hull_meV_per_atom": 34, "magnetic_order": "none"}, "notes_on_the_results": {"notes": ["The plasma frequency is 2.77 eV in the ab plane and 4.59 along c, with a root mean square of 3.48. On their own k-mesh, these sums have 0.35 states per eV and atom at the Fermi level.", "The resistivity times λ is 43.4 × 10⁻¹⁶ Ω m² in the ab plane and 14.7 along c, with a harmonic mean of 26.3."]}, "run_times": {"this_property": ["r²SCAN single point with band energies (11 atoms, 225 k-points, bands at 42 k-points): 34 s on 4 vCPUs (AMD EPYC).", "r²SCAN single point with band energies, 4 runs (11 atoms, 225 k-points): from 17 s (bands at 80 k-points) to 55 s (bands at 320 k-points) on 16 vCPUs, summing to 2.4 min.", "BoltzTraP2, band interpolation and Boltzmann transport, 3 runs (11 atoms, 7 bands): from 6 s (42 irreducible k-points) to 6 s (176 irreducible k-points) on 4 vCPUs (AMD EPYC), summing to 18 s.", "Together these used 42 vCPU-minutes."]}}